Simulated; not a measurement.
{"formula": "Be", "space_group": "P6_3/mmc", "property": "the elastic constants, and the bulk, shear and Young's moduli, in HSE06+D3", "method": {"name": "small strains in HSE06, starting from the crystal as relaxed in HSE06+D3", "program": "dft", "run_in": "HSE06+D3", "as_run": ["The DFT code strained the relaxed crystal in HSE06+D3. Its stresses are corrected for a coarse k-mesh by runs of r²SCAN+rVV10. r²SCAN has next to no gap there, so that correction is rough."], "in_general": "The crystal is relaxed in HSE06, with D3 dispersion if its ground state is in HSE06+D3 or has layers, chains or molecules, and strained slightly along each independent direction, in its magnetic order. Each cell's atoms are relaxed on a coarse k-mesh, and r²SCAN's change of stress on a fine one corrects for that, except in magnetic, correlated or nearly gapless insulators. The moduli are Hill's means at 0 K. The DFT code relaxes the crystal and each strained cell's atoms, and gives the stresses. Our own scripts combine them and fit the constants."}, "caution": "Some of these results are doubtful; see the notes after them.", "values": {"bulk_modulus_in_HSE06+D3_in_GPa": 136, "shear_modulus_in_HSE06+D3_in_GPa": 184, "Young's_modulus_in_HSE06+D3_in_GPa": 380}, "structure": {"cell": {"a": 2.217, "c": 3.482}, "sites": [["Be", "2c", "1/3", "2/3", 0.25]], "relaxed_in": "HSE06+D3", "starting_structure": "a measured one from the Crystallography Open Database"}, "notes_on_the_results": {"notes": ["The DFT code strained the relaxed crystal in HSE06+D3. Its stresses are corrected for a coarse k-mesh by runs of r²SCAN+rVV10. r²SCAN has next to no gap there, so that correction is rough.", "Elastic constants in GPa (atoms relaxed under strains of about 2%, x along a and y in the plane of a and b): C₁₁ = 351, C₁₂ = 32.7, C₁₃ = 3.8, C₃₃ = 445, C₄₄ = 199.", "A polycrystal, by Hill's mean: bulk modulus 136 GPa, shear modulus 184 GPa, Young's modulus 380 GPa, Poisson's ratio 0.03.", "With 4,719 k-points on the coarse mesh in place of 3,564, the bulk and shear moduli are 136 and 186 GPa, and single strains' stiffnesses move by up to 3%.", "Held at the hybrid's lattice and not its own, and with its atoms relaxed, r²SCAN+rVV10 gives a bulk modulus of 154 GPa and a shear modulus of 186 GPa."], "on_the_method": {"caveats": ["With 4,719 k-points on the coarse mesh in place of 3,564, the bulk and shear moduli are 136 and 186 GPa, and single strains' stiffnesses move by up to 3%."]}}, "run_times": {"this_calculation": ["r²SCAN+rVV10 relaxation in a fixed cell for the elastic constants, 5 runs (2 atoms, 31,487 k-points): from 2 s (1 step) to 30 s (3 steps) on 16 vCPUs, summing to 60 s.", "HSE06+D3 relaxation in a fixed cell for the elastic constants, 4 runs (2 atoms, 3,564 k-points, 1 step): 14 to 60 s each on 16 vCPUs, summing to 2.2 min.", "r²SCAN+rVV10 single point for the elastic constants, 10 runs (2 atoms): from 1 s (3,564 k-points) to 8 s (31,487 k-points) on 4 vCPUs, summing to 41 s.", "r²SCAN+rVV10 single point for the elastic constants, 2 runs (2 atoms, 31,487 k-points): 9 to 14 s each on 16 vCPUs.", "HSE06+D3 single point for the elastic constants, 4 runs (2 atoms, 4,719 k-points): 24 s to 2.9 min each on 16 vCPUs, summing to 4.9 min.", "Together these used 2.3 vCPU-hours."]}}